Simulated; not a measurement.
{"formula": "TmMo6S8", "space_group": "R-3", "property": "core-level shift in X-ray photoemission", "of": {"line": "S 2p", "reference": "2H-TaS₂, in space group 194"}, "method": {"name": "r²SCAN without spin–orbit coupling, with a core electron lifted to the Fermi level on one atom in a supercell of 30 atoms, and the valence electrons relaxed (ΔSCF). Our own script subtracts the reference crystal's result", "program": "VASP 6.6.1", "known_error": "In our tests on 43 lines of metals it missed the measured shifts by 0.3 eV on average, and Pd's and Pt's in intermetallics were about 0.6 too high."}, "notes": ["The sites of S are numbered as the structure lists them, and a value without a site is the mean over its atoms.", "A positive shift is a higher binding energy than the reference's. The initial-state part is from the level's depth in the ground state, and the screening part is positive where the hole is screened less well than in the reference. Satellites, vibrations and surfaces are left out.", "The level's depth is from the crystal's own cell, and the screening part from two runs of the supercell with the same settings, with the hole and without. There the hole's atom is a species of its own, and the others may have softer PAW files.", "The reference was calculated at its measured structure.", "The remaining notes are on the crystal's structure and ground state.", "Tm is calculated as trivalent, with its 4f electrons held in the core, so their moment and levels are left out. Its PAW file is pslibrary's, regenerated with an added f projector that was set by agreement with VASP."], "values": {"binding_energy_from_the_fermi_level_eV": 161.51, "binding_energy_shift_eV": 0.7, "initial_state_part_eV": 0.6, "screening_part_eV": 0.1, "binding_energy_from_the_fermi_level_by_site_eV": {"S1": 161.28, "S2": 161.59}, "binding_energy_shift_by_site_eV": {"S1": 0.47, "S2": 0.78}, "initial_state_part_by_site_eV": {"S1": 0.34, "S2": 0.69}, "screening_part_by_site_eV": {"S1": 0.13, "S2": 0.08}, "counted_from": "the Fermi level", "reference_counted_from": "the Fermi level"}, "structure": {"cell": {"a": 9.117, "c": 11.253}, "sites": [["Tm", "3a", 0, 0, 0], ["Mo", "18f", 0.0186, 0.1761, 0.4018], ["S", "6c", 0, 0, 0.2364], ["S", "18f", 0.0034, 0.6213, 0.7486]], "relaxed_in": "r²SCAN", "starting_structure": "a calculated one from the Materials Project"}, "ground_state": {"method": "r²SCAN", "program": "our DFT code", "energy_above_hull_meV_per_atom": 0, "magnetic_order_without_4f_moments": "none"}, "notes_on_the_results": {"notes": ["The remaining notes are on the crystal's structure and ground state.", "The ground state's Fermi level lies about 0.2 eV below a gap of about 1.1 eV, with 1 hole between them for every 15 atoms."]}, "run_times": {"this_property": ["VASP, r²SCAN ground state with its core levels, 2 runs: 26 s (6 atoms, 900 k-points) and 4.5 min (15 atoms, 432 k-points) on 16 vCPUs.", "VASP, r²SCAN ΔSCF core-level binding energy from a ground state and a core-hole run, 3 runs: from 3.7 min (30 atoms, 50 k-points) to 13 min (54 atoms, 48 k-points) on 16 vCPUs (Intel Xeon), summing to 23 min.", "Together these used 7.6 vCPU-hours.", "Its runs, timed or not, include those on its reference."]}}